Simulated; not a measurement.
{"formula": "RbKH2Br4", "space_group": "I422", "property": "spin–orbit splittings at the band edges", "method": {"name": "r²SCAN with spin–orbit coupling", "program": "dft", "known_error": "In our tests on 11 semiconductors with no atom heavier than tellurium, r²SCAN's split-off energies were typically 5% under the measured ones (in Carrier and Wei, arXiv:cond-mat/0403409), while its gaps are usually too narrow, and its spin splittings have had only one test against measurement (Sakano et al., arXiv:1205.3005)."}, "notes": ["The bands, and so the gap, were made self-consistent with spin–orbit coupling, with no atom moved.", "The remaining notes are on the crystal's structure and ground state.", "The gap of a halide in r²SCAN+rVV10 is typically 25 to 35% too narrow, by our tests."], "structure": {"cell": {"a": 7.39, "c": 8.214}, "sites": [["Rb", "2a", 0, 0, 0], ["K", "2b", 0, 0, 0.5], ["H", "4d", 0, 0.5, 0.25], ["Br", "8j", 0.1628, 0.6628, 0.25]], "relaxed_in": "r²SCAN+rVV10", "starting_structure": "a guess, made by putting other elements into another crystal's structure, and relaxing or resizing it with learned potentials"}, "values": {"r²SCAN_gap_without_the_coupling_eV": 5.29, "r²SCAN_gap_with_the_coupling_eV": 5.13, "valence_top_at": "Γ", "conduction_bottom_at": "Γ", "valence_spin_splitting_meV": 0, "valence_spin_splitting_coefficient_α_eV_Å": "under 0.05", "conduction_spin_splitting_meV": 0, "conduction_spin_splitting_coefficient_α_eV_Å": "under 0.05"}, "ground_state": {"method": "r²SCAN+rVV10", "program": "dft", "energy_above_hull_meV_per_atom": 3, "magnetic_order": "none"}, "notes_on_the_results": {"notes": ["Without the coupling, neither edge is a threefold level that lies clear of the other bands, so no split-off energy is given.", "Spins at the valence edge: the band's two branches lie within 1 meV of each other. Near Γ they have no splitting that is linear in k, or one with a coefficient under 0.05 eV Å. The fit gives about 0.011, which is too small to be resolved here.", "Spins at the conduction edge: the band's two branches lie within 1 meV of each other. Near Γ they have no splitting that is linear in k, or one with a coefficient under 0.05 eV Å."]}, "run_times": {"this_property": ["r²SCAN single point, 2 runs (8 atoms): 9 s (45 k-points) and 15 s (192 k-points) on 4 vCPUs (Intel Xeon).", "r²SCAN single point with band energies, 2 runs (8 atoms, 45 k-points): 9 s (bands at 14 k-points) and 12 s (bands at 36 k-points) on 4 vCPUs (Intel Xeon).", "r²SCAN+SOC single point with band energies (8 atoms, 45 k-points, with a search for the band edges over many further k-points): 13 s on 16 vCPUs (AMD EPYC).", "Together these used 6.5 vCPU-minutes."]}}